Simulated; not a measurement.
{"formula": "CuSe", "space_group": "P6_3/mmc", "property": "relaxed structure and ground state", "method": {"name": "PBE", "program": "dft", "in_general": "The crystal is relaxed with density functional theory in a plane-wave PAW code, using PBE, a GGA functional, with spin. DFT starts from a learned potential's guess (PET-MAD or PET-OMat) where that lies near the starting structure, and from the starting structure too where the guess goes far. A few collinear magnetic orders are tried wherever a moment survives, and the relaxation keeps the starting symmetry unless such an order lowers it. All this is at 0 K, for perfectly ordered crystals, without zero-point energy, spin–orbit coupling, a Hubbard U or long-range dispersion forces."}, "structure": {"cell": {"a": 4.026, "c": 17.555}, "sites": [["Cu", "2c", "1/3", "2/3", 0.25], ["Cu", "4f", "1/3", "2/3", 0.6079], ["Se", "2d", "1/3", "2/3", 0.75], ["Se", "4e", 0, 0, 0.0693]], "relaxed_in": "PBE", "starting_structure": "a calculated one from the Materials Project", "before_relaxation": {"space_group": "P6_3/mmc", "cell": {"a": 4.021, "c": 17.485}, "sites": [["Cu", "2c", "1/3", "2/3", 0.25], ["Cu", "4f", "1/3", "2/3", 0.6077], ["Se", "2d", "1/3", "2/3", 0.75], ["Se", "4e", 0, 0, 0.0695]]}}, "values": {"volume_Å3_per_atom": 20.54, "density_g_per_cm3": 5.76, "formation_energy_eV_per_atom": -0.125, "band_gap_eV": 0.0, "magnetic_order": "none"}, "notes_on_the_results": {"notes": ["Relaxed CuSe: space group P6_3/mmc, 12 atoms in the primitive cell, 20.54 Å³ per atom, 5.76 g/cm³", "Neighbours: Cu1 has 3 Se at 2.32 Å [CuSe₃ trigonal plane]. Cu2 has 4 Se (3 at 2.42 and 1 at 2.50 Å) [CuSe₄ tetrahedron, angles 106 to 113°]. Se1 has 5 Cu (3 at 2.32 and 2 at 2.50 Å). Se2 has 3 Cu at 2.42 Å and 1 Se at 2.43 Å. The shortest Cu–Cu distance is 3.41 Å.", "Formation energy: −0.125 eV per atom, from fcc Cu (space group Fm-3m) and trigonal Se (space group P3_121).", "Magnetism: no moments. No lower state came from starting with parallel spins.", "Band gap (PBE): none, so it is a metal. The density of states at the Fermi level, averaged over about 0.1 eV, is 0.31 per eV per atom."]}, "run_times": {"this_calculation": ["PBE single point, 5 runs (12 atoms): from 6 s (162 k-points, light settings) to 10 s (432 k-points) on 4 vCPUs (AMD EPYC), summing to 41 s.", "PBE relaxation (12 atoms, 300 k-points, 5 steps): 12 s on 4 vCPUs (AMD EPYC).", "PBE relaxation (12 atoms, 432 k-points, 4 steps): 12 s on 16 vCPUs (AMD EPYC).", "PBE single point with band energies (12 atoms, 300 k-points, bands at 96 k-points): 15 s on 4 vCPUs (AMD EPYC).", "Together these used 7.7 vCPU-minutes."]}}